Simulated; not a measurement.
{"formula": "Ti3SiN", "space_group": "Cmcm", "property": "vacancy", "of": {"defect": "Ti vacancy", "site": ["Ti", "4c", 0, 0.0503, 0.25], "charge": 0}, "method": {"name": "r²SCAN supercell, relaxed in a fixed cell", "program": "dft", "known_error": "In 25 pure metals the vacancy's energy was 0.3 eV from the measured one on average and up to 1.1 eV off; no alloy or metallic compound was checked, and of magnetic compounds only two oxides, whose O vacancies were 0.3 and 0.9 eV too high."}, "notes": ["It is in a supercell of 60 atoms that repeats every 9.4 Å.", "In the compound the chemical potential of Ti is at most its element's, and wherever it is lower, the vacancy costs less by as much.", "An element's sites are numbered in the order in which the structure lists them."], "structure": {"cell": {"a": 3.123, "b": 10.369, "c": 8.037}, "sites": [["Ti", "4c", 0, 0.0503, 0.25], ["Ti", "8f", 0, 0.37, 0.0483], ["Si", "4c", 0, 0.7458, 0.25], ["N", "4a", 0, 0, 0]], "relaxed_in": "r²SCAN", "starting_structure": "a calculated one, made by putting other elements into a structure from the Materials Project or the Crystallography Open Database and relaxing it with the learned potential PET-OMat"}, "values": {"formation_energy_with_its_atom_put_in_its_element_eV": 3.57, "the_same_with_no_atom_moved_eV": 4.07, "element_as": "ω-Ti (space group P6/mmm, lower in r²SCAN than its usual form)", "change_of_net_moment_muB": 0.0}, "ground_state": {"method": "r²SCAN", "program": "dft", "energy_above_hull_meV_per_atom": 0, "magnetic_order": "none"}, "notes_on_the_results": {"notes": ["Of the sites that DFT relaxed, the cheapest is Ti1.", "Relaxing moves the nearest atoms: 2 N by 0.09 Å outwards.", "A learned potential (PET-OMat) gave DFT its first guesses, and found no other low minimum by pushing the atoms around this vacancy. Also relaxed: Ti2, 0.20 eV higher (its largest move is Si's 0.18 Å). That comparison is only on the relaxation's coarser k-points."]}, "run_times": {"this_property": ["The learned potential PET-OMat, relaxations of a supercell with a vacancy (59 atoms, 2 defect positions): 27 s on 16 vCPUs (AMD EPYC).", "r²SCAN relaxation in a fixed cell, 3 runs (3×3×3 k-mesh, 5 steps): from 42 s (60 atoms) to 68 s (59 atoms) on 16 vCPUs (Intel Xeon), summing to 2.7 min.", "r²SCAN single point, 8 runs: from 11 s (10 atoms, 1,080 k-points) to 1.7 min (59 atoms, 3×3×3 k-mesh, spin-polarised) on 16 vCPUs, summing to 7.8 min.", "r²SCAN single point (10 atoms, 162 k-points): 13 s on 4 vCPUs (Intel Xeon).", "Together these used 2.9 vCPU-hours.", "Its runs, timed or not, include those on the perfect crystal, but not any shared ones behind its element's energy."]}}